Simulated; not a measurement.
{"formula": "Al", "space_group": "Fm-3m", "property": "the elastic constants, and the bulk, shear and Young's moduli", "method": {"name": "small strains, starting from the crystal as relaxed in revPBE+D3", "program": "our DFT code", "run_in": "revPBE+D3", "as_run": ["Our DFT code strained the relaxed crystal, in revPBE+D3."], "in_general": "The cell is strained slightly along each independent direction, its atoms are relaxed, and the elastic constants are read from the stresses, in the ground state's own method and magnetic order. The moduli are Hill's means for a dense polycrystal at 0 K. They say how a perfect crystal gives at first, and nothing of when it yields or breaks. Our DFT code, VASP or ABINIT gives the forces and stresses, and our own scripts fit the constants to them. Outside our DFT code they also relax the atoms, and they correct VASP's stress for its cutoff."}, "notes": ["Our DFT code strained the relaxed crystal, in revPBE+D3."], "values": {"bulk_modulus_in_GPa": 95, "shear_modulus_in_GPa": 45, "Young's_modulus_in_GPa": 117}, "structure": {"cell": {"a": 3.949}, "sites": [["Al", "4a", 0, 0, 0]], "relaxed_in": "revPBE+D3", "starting_structure": "a measured one from the Crystallography Open Database"}, "notes_on_the_results": {"notes": ["Elastic constants in GPa (atoms relaxed under strains of about 2%): C₁₁ = 146, C₁₂ = 69.1, C₄₄ = 50.3.", "A polycrystal, by Hill's mean: bulk modulus 94.7 GPa, shear modulus 45.1 GPa, Young's modulus 117 GPa, Poisson's ratio 0.29."]}, "run_times": {"this_calculation": ["Our DFT code, revPBE+D3 relaxation in a fixed cell for the elastic constants, 2 runs (1 atom, 29×29×29 k-mesh, 1 step): 5 s each on 4 vCPUs (AMD EPYC)."]}}